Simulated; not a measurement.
{"series": "on Ge(100)-(2×1), with one SH and one H on each dimer, and every SH on the same side of the row: MCl₄ binds at S–H and loses Cl as HCl", "what_changes": "the central atom M", "about": "These values are gathered from the members' own records, and the series may have further members that aren't given here. A pair of members is compared in the methods that have both. The methods disagree on it if two put it in opposite orders, each by more than any stated margin, and it's otherwise too close to tell if one is within that margin. Signs are counted likewise. A percentage is null where the mean size is within the margin. Agreement between methods doesn't show that they're right.", "quantities": [{"quantity": "the largest rise on the whole way from the reactants to the products, any desorption included, in eV", "methods_and_checks": [{"for": ["Hf"], "about": "Plane-wave PAW DFT on slabs in the DFT code, with no zero-point terms. A learned potential proposed the structures, r²SCAN+rVV10 converged them, and any other method is a single point on those. This sort of step missed our check against measurements. Against 4 measured apparent activation energies, of silanes with silica's OH and of water with Al–CH₃, with zero-point terms added, r²SCAN+rVV10 was off by 0.27 eV on average (31% of their mean size), and too low in 2. On the same structures the error was 0.26 eV (30%) in HSE06-D3(BJ), 0.28 eV (33%) in rev-vdW-DF2, 0.48 eV (56%) in RPBE. Of 5 differences over 0.3 eV between those cases, r²SCAN+rVV10 had the right sign in 3, and was off by 0.45 eV (55%) on average. One reference was measured in supercritical CO₂, and one is our slope through two measured rates. No barrier of a metal precursor, or on a nitride, was checked. As a rough test of energies, one molecule's ligand exchanges in r²SCAN+rVV10 released this share of a whole cycle's measured heat, which includes the film's condensation: 72% for Al₂O₃. RPBE has no dispersion term, so can put a state that dispersion binds, as it does a large adsorbed molecule, far too high. The methods' agreement is therefore also counted without it."}, {"for": ["Ti"], "about": "Plane-wave PAW DFT on slabs in the DFT code, with no zero-point terms. A learned potential proposed the structures, r²SCAN+rVV10 converged them, and any other method is a single point on those. This sort of step missed our check against measurements. Against 4 measured apparent activation energies, of silanes with silica's OH and of water with Al–CH₃, with zero-point terms added, r²SCAN+rVV10 was off by 0.27 eV on average (31% of their mean size), and too low in 2. On the same structures the error was 0.26 eV (30%) in HSE06-D3(BJ), 0.28 eV (33%) in rev-vdW-DF2, 0.48 eV (56%) in RPBE. Of 5 differences over 0.3 eV between those cases, r²SCAN+rVV10 had the right sign in 3, and was off by 0.45 eV (55%) on average. One reference was measured in supercritical CO₂, and one is our slope through two measured rates. No barrier of a metal precursor, or on a nitride, was checked. As a rough test of energies, one molecule's ligand exchanges in r²SCAN+rVV10 released this share of a whole cycle's measured heat, which includes the film's condensation: 72% for Al₂O₃. RPBE has no dispersion term, so can put a state that dispersion binds, as it does a large adsorbed molecule, far too high. The methods' agreement is therefore also counted without it. A value “on a cluster” is a hybrid's on the slab, corrected to the named method on a cluster that is cut from it, and so isn't independent of that hybrid's."}], "members": [{"member": "Hf", "note": "No saddle was found.", "r²SCAN+rVV10": 1.06, "HSE06-D3(BJ)": 1.04, "rev-vdW-DF2": 0.94, "RPBE": 0.94, "ωB97M-V": 1.12}, {"member": "Ti", "r²SCAN+rVV10": 0.75, "HSE06-D3(BJ)": 0.8, "rev-vdW-DF2": 0.7, "RPBE": 1.26, "ωB97M-V on a cluster": 0.98}], "agreement": {"margin": 0.03, "all methods but RPBE and ωB97M-V on a cluster": {"on_each_member's_sign": {"agree": 2, "disagree": 0}, "on_each_pair's_order": {"agree": 1, "disagree": 0}}, "all methods": {"on_each_member's_sign": {"agree": 2, "disagree": 0}, "on_each_pair's_order": {"agree": 0, "disagree": 1}}, "HSE06-D3(BJ) against r²SCAN+rVV10": {"on_each_member's_sign": {"agree": 2, "disagree": 0}, "on_each_pair's_order": {"agree": 1, "disagree": 0}, "mean_difference": 0.015, "mean_absolute_difference_as_percent_of_the_mean_size": 3.9, "mean_absolute_difference_in_changes_between_members_as_percent_of_their_mean_size": 22.6}, "rev-vdW-DF2 against r²SCAN+rVV10": {"on_each_member's_sign": {"agree": 2, "disagree": 0}, "on_each_pair's_order": {"agree": 1, "disagree": 0}, "mean_difference": -0.085, "mean_absolute_difference_as_percent_of_the_mean_size": 9.4, "mean_absolute_difference_in_changes_between_members_as_percent_of_their_mean_size": 22.6}, "RPBE against r²SCAN+rVV10": {"on_each_member's_sign": {"agree": 2, "disagree": 0}, "on_each_pair's_order": {"agree": 0, "disagree": 1}, "mean_difference": 0.195, "mean_absolute_difference_as_percent_of_the_mean_size": 34.8, "mean_absolute_difference_in_changes_between_members_as_percent_of_their_mean_size": 203.2}}}, {"quantity": "the adsorption energy, in eV", "methods_and_checks": [{"for": ["Hf"], "about": "Plane-wave PAW DFT on slabs in the DFT code, with no zero-point terms. A learned potential proposed the structures, r²SCAN+rVV10 converged them, and any other method is a single point on those. This sort of step missed our check against measurements. Against 4 measured apparent activation energies, of silanes with silica's OH and of water with Al–CH₃, with zero-point terms added, r²SCAN+rVV10 was off by 0.27 eV on average (31% of their mean size), and too low in 2. On the same structures the error was 0.26 eV (30%) in HSE06-D3(BJ), 0.28 eV (33%) in rev-vdW-DF2, 0.48 eV (56%) in RPBE. Of 5 differences over 0.3 eV between those cases, r²SCAN+rVV10 had the right sign in 3, and was off by 0.45 eV (55%) on average. One reference was measured in supercritical CO₂, and one is our slope through two measured rates. No barrier of a metal precursor, or on a nitride, was checked. As a rough test of energies, one molecule's ligand exchanges in r²SCAN+rVV10 released this share of a whole cycle's measured heat, which includes the film's condensation: 72% for Al₂O₃. RPBE has no dispersion term, so can put a state that dispersion binds, as it does a large adsorbed molecule, far too high. The methods' agreement is therefore also counted without it."}, {"for": ["Ti"], "about": "Plane-wave PAW DFT on slabs in the DFT code, with no zero-point terms. A learned potential proposed the structures, r²SCAN+rVV10 converged them, and any other method is a single point on those. This sort of step missed our check against measurements. Against 4 measured apparent activation energies, of silanes with silica's OH and of water with Al–CH₃, with zero-point terms added, r²SCAN+rVV10 was off by 0.27 eV on average (31% of their mean size), and too low in 2. On the same structures the error was 0.26 eV (30%) in HSE06-D3(BJ), 0.28 eV (33%) in rev-vdW-DF2, 0.48 eV (56%) in RPBE. Of 5 differences over 0.3 eV between those cases, r²SCAN+rVV10 had the right sign in 3, and was off by 0.45 eV (55%) on average. One reference was measured in supercritical CO₂, and one is our slope through two measured rates. No barrier of a metal precursor, or on a nitride, was checked. As a rough test of energies, one molecule's ligand exchanges in r²SCAN+rVV10 released this share of a whole cycle's measured heat, which includes the film's condensation: 72% for Al₂O₃. RPBE has no dispersion term, so can put a state that dispersion binds, as it does a large adsorbed molecule, far too high. The methods' agreement is therefore also counted without it. A value “on a cluster” is a hybrid's on the slab, corrected to the named method on a cluster that is cut from it, and so isn't independent of that hybrid's."}], "members": [{"member": "Hf", "r²SCAN+rVV10": -0.92, "HSE06-D3(BJ)": -1.1, "rev-vdW-DF2": -0.76, "RPBE": 0.36, "ωB97M-V": -1.02}, {"member": "Ti", "r²SCAN+rVV10": -0.48, "HSE06-D3(BJ)": -0.67, "rev-vdW-DF2": -0.38, "RPBE": 0.79, "ωB97M-V on a cluster": -0.6}], "agreement": {"margin": 0.03, "all methods but RPBE and ωB97M-V on a cluster": {"on_each_member's_sign": {"agree": 2, "disagree": 0}, "on_each_pair's_order": {"agree": 1, "disagree": 0}}, "all methods": {"on_each_member's_sign": {"agree": 0, "disagree": 2}, "on_each_pair's_order": {"agree": 1, "disagree": 0}}, "HSE06-D3(BJ) against r²SCAN+rVV10": {"on_each_member's_sign": {"agree": 2, "disagree": 0}, "on_each_pair's_order": {"agree": 1, "disagree": 0}, "mean_difference": -0.185, "mean_absolute_difference_as_percent_of_the_mean_size": 26.4, "mean_absolute_difference_in_changes_between_members_as_percent_of_their_mean_size": 2.3}, "rev-vdW-DF2 against r²SCAN+rVV10": {"on_each_member's_sign": {"agree": 2, "disagree": 0}, "on_each_pair's_order": {"agree": 1, "disagree": 0}, "mean_difference": 0.13, "mean_absolute_difference_as_percent_of_the_mean_size": 18.6, "mean_absolute_difference_in_changes_between_members_as_percent_of_their_mean_size": 13.6}, "RPBE against r²SCAN+rVV10": {"on_each_member's_sign": {"agree": 0, "disagree": 2}, "on_each_pair's_order": {"agree": 1, "disagree": 0}, "mean_difference": 1.27, "mean_absolute_difference_as_percent_of_the_mean_size": 182.1, "mean_absolute_difference_in_changes_between_members_as_percent_of_their_mean_size": 2.3}}}, {"quantity": "the reaction energy, in eV", "methods_and_checks": [{"for": ["Hf"], "about": "Plane-wave PAW DFT on slabs in the DFT code, with no zero-point terms. A learned potential proposed the structures, r²SCAN+rVV10 converged them, and any other method is a single point on those. This sort of step missed our check against measurements. Against 4 measured apparent activation energies, of silanes with silica's OH and of water with Al–CH₃, with zero-point terms added, r²SCAN+rVV10 was off by 0.27 eV on average (31% of their mean size), and too low in 2. On the same structures the error was 0.26 eV (30%) in HSE06-D3(BJ), 0.28 eV (33%) in rev-vdW-DF2, 0.48 eV (56%) in RPBE. Of 5 differences over 0.3 eV between those cases, r²SCAN+rVV10 had the right sign in 3, and was off by 0.45 eV (55%) on average. One reference was measured in supercritical CO₂, and one is our slope through two measured rates. No barrier of a metal precursor, or on a nitride, was checked. As a rough test of energies, one molecule's ligand exchanges in r²SCAN+rVV10 released this share of a whole cycle's measured heat, which includes the film's condensation: 72% for Al₂O₃. RPBE has no dispersion term, so can put a state that dispersion binds, as it does a large adsorbed molecule, far too high. The methods' agreement is therefore also counted without it."}, {"for": ["Ti"], "about": "Plane-wave PAW DFT on slabs in the DFT code, with no zero-point terms. A learned potential proposed the structures, r²SCAN+rVV10 converged them, and any other method is a single point on those. This sort of step missed our check against measurements. Against 4 measured apparent activation energies, of silanes with silica's OH and of water with Al–CH₃, with zero-point terms added, r²SCAN+rVV10 was off by 0.27 eV on average (31% of their mean size), and too low in 2. On the same structures the error was 0.26 eV (30%) in HSE06-D3(BJ), 0.28 eV (33%) in rev-vdW-DF2, 0.48 eV (56%) in RPBE. Of 5 differences over 0.3 eV between those cases, r²SCAN+rVV10 had the right sign in 3, and was off by 0.45 eV (55%) on average. One reference was measured in supercritical CO₂, and one is our slope through two measured rates. No barrier of a metal precursor, or on a nitride, was checked. As a rough test of energies, one molecule's ligand exchanges in r²SCAN+rVV10 released this share of a whole cycle's measured heat, which includes the film's condensation: 72% for Al₂O₃. RPBE has no dispersion term, so can put a state that dispersion binds, as it does a large adsorbed molecule, far too high. The methods' agreement is therefore also counted without it. A value “on a cluster” is a hybrid's on the slab, corrected to the named method on a cluster that is cut from it, and so isn't independent of that hybrid's."}], "members": [{"member": "Hf", "note": "In RPBE another of its products lies lower.", "r²SCAN+rVV10": 0.06, "HSE06-D3(BJ)": -0.18, "rev-vdW-DF2": 0.15, "RPBE": 1.17, "ωB97M-V": -0.05}, {"member": "Ti", "r²SCAN+rVV10": 0.15, "HSE06-D3(BJ)": -0.07, "rev-vdW-DF2": 0.15, "RPBE": 0.7}], "agreement": {"margin": 0.03, "all methods but RPBE": {"on_each_member's_sign": {"agree": 0, "disagree": 2}, "on_each_pair's_order": {"agree": 0, "disagree": 0, "too_close_to_tell": 1}}, "all methods": {"on_each_member's_sign": {"agree": 0, "disagree": 2}, "on_each_pair's_order": {"agree": 0, "disagree": 1}}, "HSE06-D3(BJ) against r²SCAN+rVV10": {"on_each_member's_sign": {"agree": 0, "disagree": 2}, "on_each_pair's_order": {"agree": 1, "disagree": 0}, "mean_difference": -0.23, "mean_absolute_difference_as_percent_of_the_mean_size": 219.0, "mean_absolute_difference_in_changes_between_members_as_percent_of_their_mean_size": 22.2}, "rev-vdW-DF2 against r²SCAN+rVV10": {"on_each_member's_sign": {"agree": 2, "disagree": 0}, "on_each_pair's_order": {"agree": 0, "disagree": 0, "too_close_to_tell": 1}, "mean_difference": 0.045, "mean_absolute_difference_as_percent_of_the_mean_size": 42.9, "mean_absolute_difference_in_changes_between_members_as_percent_of_their_mean_size": 100.0}, "RPBE against r²SCAN+rVV10": {"on_each_member's_sign": {"agree": 2, "disagree": 0}, "on_each_pair's_order": {"agree": 0, "disagree": 1}, "mean_difference": 0.83, "mean_absolute_difference_as_percent_of_the_mean_size": 790.5, "mean_absolute_difference_in_changes_between_members_as_percent_of_their_mean_size": 622.2}}}]}